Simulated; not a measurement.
{"series": "Capture at the (0/-1) level of C_As in zinc-blende GaAs, alone and with a neighbouring defect", "what_changes": "the neighbour", "about": "These values are gathered from the members' own records, and the series may have further members that aren't given here. A pair of members is compared in the methods that have both. The methods disagree on it if two put it in opposite orders, each by more than any stated margin, and it's otherwise too close to tell if one is within that margin. Signs are counted likewise. A percentage is null where the mean size is within the margin. Agreement between methods doesn't show that they're right.", "quantities": [{"quantity": "the level above the valence band, in eV", "methods_and_checks": ["DFT, in supercells of 120 to 224 sites, with the screened hybrid HSE06, r²SCAN with 1/ε∞ of exact exchange (DD-r²SCAN), the middle-range hybrid HISS and plain r²SCAN. Each has its own band edges and its own curves, along the line between the two charges' minima. A small v is a vacancy. HSE06's levels passed their lab check, missing 55 measured ones, mostly in Si, Ge and GaN, by 0.13 eV on average (10% of the gap), while HISS's and r²SCAN's failed it. HSE06's differences within a host missed by 0.14 eV, nearly their own mean size, its only three in oxides were about 0.4 eV too shallow, and no gate oxide or silicon nitride was checked."], "members": [{"member": "C_As–v_As", "note": "-1 is never the stable charge. Its own record has further notes.", "HSE06": 1.12, "DD-r²SCAN": 1.07, "HISS": 1.36, "r²SCAN": 0.84}, {"member": "C_As–Cu_Ga", "note": "Its own record has further notes. It's outside the gap in r²SCAN.", "HSE06": 0.03, "DD-r²SCAN": 0.08, "r²SCAN": -0.02}, {"member": "C_As–Ga_As", "HSE06": 0.37, "DD-r²SCAN": 0.37, "HISS": 0.46}, {"member": "As_Ga–C_As", "HSE06": 1.02, "DD-r²SCAN": 1.0, "HISS": 1.24, "r²SCAN": 0.76}], "agreement": {"margin": 0.03, "all methods": {"on_each_member's_sign": {"agree": 3, "disagree": 0, "too_close_to_tell": 1}, "on_each_pair's_order": {"agree": 6, "disagree": 0}}, "DD-r²SCAN against HSE06": {"on_each_member's_sign": {"agree": 3, "disagree": 0, "too_close_to_tell": 1}, "on_each_pair's_order": {"agree": 6, "disagree": 0}, "mean_difference": -0.005, "mean_absolute_difference_as_percent_of_the_mean_size": 4.7, "mean_absolute_difference_in_changes_between_members_as_percent_of_their_mean_size": 8.2}, "HISS against HSE06": {"on_each_member's_sign": {"agree": 3, "disagree": 0}, "on_each_pair's_order": {"agree": 3, "disagree": 0}, "mean_difference": 0.183, "mean_absolute_difference_as_percent_of_the_mean_size": 21.9, "mean_absolute_difference_in_changes_between_members_as_percent_of_their_mean_size": 20.0}, "r²SCAN against HSE06": {"on_each_member's_sign": {"agree": 2, "disagree": 0, "too_close_to_tell": 1}, "on_each_pair's_order": {"agree": 3, "disagree": 0}, "mean_difference": -0.197, "mean_absolute_difference_as_percent_of_the_mean_size": 27.2, "mean_absolute_difference_in_changes_between_members_as_percent_of_their_mean_size": 21.1}}}, {"quantity": "the mean of the two charges' relaxation energies, in eV", "methods_and_checks": ["DFT, in supercells of 120 to 224 sites, with the screened hybrid HSE06, r²SCAN with 1/ε∞ of exact exchange (DD-r²SCAN), the middle-range hybrid HISS and plain r²SCAN. Each has its own band edges and its own curves, along the line between the two charges' minima. A small v is a vacancy. These missed their lab check: 20 in HSE06, mostly in GaN, were too large by 0.17 eV on average (53% of their mean), as an offset and not a factor, though changes within a host were good to 28%."], "members": [{"member": "C_As–v_As", "note": "-1 is never the stable charge. Its own record has further notes."}, {"member": "C_As–Cu_Ga", "note": "Its own record has further notes. HSE06's, DD-r²SCAN's and r²SCAN's rest on an extended curve."}, {"member": "C_As–Ga_As"}, {"member": "As_Ga–C_As"}]}, {"quantity": "the classical barrier to capturing an electron, in eV, where the level is in the gap and the curves give one under 2.5", "methods_and_checks": ["DFT, in supercells of 120 to 224 sites, with the screened hybrid HSE06, r²SCAN with 1/ε∞ of exact exchange (DD-r²SCAN), the middle-range hybrid HISS and plain r²SCAN. Each has its own band edges and its own curves, along the line between the two charges' minima. A small v is a vacancy. These missed their lab check: half of 16 in HSE06 were 0.12 to 2.3 eV where the measured activation energy is under 0.09, so a high one doesn't show that the real capture is slow."], "members": [{"member": "C_As–v_As", "note": "-1 is never the stable charge. Its own record has further notes.", "HSE06": 0.03, "DD-r²SCAN": 0.02, "HISS": 0.01, "r²SCAN": 0.06}, {"member": "C_As–Cu_Ga", "note": "Its own record has further notes. HSE06's is over 2.5."}, {"member": "C_As–Ga_As"}, {"member": "As_Ga–C_As", "HSE06": 0.06, "DD-r²SCAN": 0.09, "r²SCAN": 0.01}]}, {"quantity": "the classical barrier to capturing a hole, in eV, where the level is in the gap and the curves give one under 2.5", "methods_and_checks": ["DFT, in supercells of 120 to 224 sites, with the screened hybrid HSE06, r²SCAN with 1/ε∞ of exact exchange (DD-r²SCAN), the middle-range hybrid HISS and plain r²SCAN. Each has its own band edges and its own curves, along the line between the two charges' minima. A small v is a vacancy. These missed their lab check: half of 16 in HSE06 were 0.12 to 2.3 eV where the measured activation energy is under 0.09, so a high one doesn't show that the real capture is slow."], "members": [{"member": "C_As–v_As", "note": "-1 is never the stable charge. Its own record has further notes. HSE06's is 1.2 to 1.8, by where the extension begins. HISS's rests on an extended curve."}, {"member": "C_As–Cu_Ga", "note": "Its own record has further notes. HSE06's and DD-r²SCAN's rest on an extended curve.", "HSE06": 0.01, "DD-r²SCAN": 0.0}, {"member": "C_As–Ga_As", "note": "HSE06's, DD-r²SCAN's and HISS's rest on an extended curve.", "HSE06": 0.09}, {"member": "As_Ga–C_As", "note": "HSE06's and DD-r²SCAN's rest on an extended curve."}]}]}